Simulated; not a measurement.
{"formula": "K2Zn3ScF12", "space_group": "R-3m", "property": "magnetic ground state among collinear orders", "method": {"name": "r²SCAN", "program": "dft", "known_error": "On oxides and halides that come out as metals without a U in our tests, it told rightly whether a magnet has a net moment or is an antiferromagnet in 25 of 44, and gave moments to 32 of 38 that have no magnetic order. Its competing phases and elements may have used any of our builds. Put on one zero, their energies agreed within 0.13 meV per atom in nine of ten, but about one magnetic run in fifty ended in another state."}, "caution": "Some of these results are doubtful; see the notes after them.", "values": {"magnetic_order": "none", "kind_of_order_is_decided_in_this_method": true, "net_moment_μB_per_formula_unit": 0.0}, "structure": {"cell": {"a": 7.203, "c": 18.558}, "sites": [["K", "6c", 0, 0, 0.3921], ["Zn", "9d", 0.5, 0, 0.5], ["Sc", "3a", 0, 0, 0], ["F", "18h", 0.133, 0.867, 0.185], ["F", "18h", 0.1352, 0.8648, 0.9409]], "relaxed_in": "r²SCAN", "starting_structure": "a calculated one from the Alexandria database"}, "ground_state": {"method": "r²SCAN", "program": "dft", "energy_above_hull_meV_per_atom": 45}, "notes_on_the_results": {"notes": ["Weak moments appear on a coarse mesh of k-points, but the finest leaves only a net 0.23 μB in its cell of 18 atoms, which counts as a trace.", "The ground state's Fermi level lies about 0.4 eV below a gap of about 5.4 eV, with 1 hole between them for every 18 atoms.", "By the formula's charges, its anions' p bands have holes, which r²SCAN tends to spread too far. A real crystal would probably trap those, on single anions or between two, and so have a gap."]}}